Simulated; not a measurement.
{"formula": "ScMo2O7F", "space_group": "P2/c", "property": "Seebeck coefficient against doping and temperature", "of": {"carriers": "holes"}, "method": {"name": "Boltzmann equation at a constant relaxation time, on r²SCAN's bands with spin–orbit coupling", "program": "The DFT code and BoltzTraP2 26.3.1", "known_error": "In our only tests with gaps over 1 eV in r²SCAN, on three oxides and TiCoSb, whose gaps reach 2.2 eV, it fell short of all 14 measured coefficients, typically by a third. Our checks add no k-points between the lines that a note describes, so a value can occasionally be off by several times what they show, above all where many bands cross near an edge, as in a supercell."}, "notes": ["Each mass is that of one parabolic band with as many holes and the same conductivity or Seebeck coefficient.", "While one sign of carrier conducts, the coefficient depends on how the relaxation time changes with energy, and not on its length. The second set of values has scattering in proportion to the density of states, which in doped crystals missed measurements by more, nearly always falling short, and sometimes had the wrong sign.", "Doping only moves the Fermi level in the static crystal's bands, which is crude at 10²¹ per cm³. Phonon drag and polarons are left out, and whether the crystal can be so doped or so heated isn't calculated.", "The remaining notes are on the crystal's structure and ground state.", "The gap in r²SCAN is typically 20 to 30% too narrow, by our tests."], "caution": "Some of these results are doubtful; see the notes after them.", "structure": {"cell": {"a": 4.054, "b": 6.325, "c": 11.219, "beta": 90.32}, "sites": [["Sc", "2e", 0, 0.2154, 0.25], ["Mo", "4g", 0.0908, 0.3185, 0.5927], ["O", "2e", 0, 0.5608, 0.25], ["O", "4g", 0.0018, 0.3458, 0.069], ["O", "4g", 0.0153, 0.0574, 0.6325], ["O", "4g", 0.4875, 0.3334, 0.9046], ["F", "2f", 0.5, 0.2138, 0.25]], "relaxed_in": "r²SCAN", "starting_structure": "a guess, made by putting other elements into another crystal's structure, and relaxing or resizing it with learned potentials"}, "values": {"net_doping_per_cm3": [1e+18, 1e+19, 1e+20, 1e+21], "seebeck_coefficient_microvolt_per_K": {"300 K": [658, 459, 263, 93], "600 K": [741, 543, 346, 162], "900 K": [793, 595, 397, 206]}, "seebeck_coefficient_with_scattering_by_density_of_states_microvolt_per_K": {"300 K": [632, 434, 237, 55], "600 K": [698, 500, 302, 115], "900 K": [743, 545, 347, 156]}, "seebeck_coefficient_by_axis_microvolt_per_K": {"best conducting": {"300 K": [662, 464, 267, 97], "600 K": [746, 548, 351, 166], "900 K": [798, 599, 402, 210]}, "second": {"300 K": [638, 439, 241, null], "600 K": [699, 500, 302, 112], "900 K": [745, 546, 349, 159]}, "third": {"300 K": [744, 547, 366, 222], "600 K": [862, 663, 464, 248], "900 K": [861, 662, 463, 253]}}, "conductivity_over_relaxation_time_1e18_per_ohm_m_s": {"300 K": [0.013, 0.13, 1.3, 12], "600 K": [0.012, 0.12, 1.2, 11], "900 K": [0.011, 0.11, 1.0, 10]}, "conductivity_over_relaxation_time_by_axis_1e18_per_ohm_m_s": {"best conducting": {"300 K": [0.03, 0.3, 3.0, 29], "600 K": [0.028, 0.28, 2.8, 27], "900 K": [0.026, 0.26, 2.6, 25]}, "second": {"300 K": [0.0086, 0.085, 0.83, null], "600 K": [0.006, 0.06, 0.58, 4.5], "900 K": [0.0043, 0.043, 0.42, 3.5]}, "third": {"300 K": [0.00038, 0.0038, 0.038, 0.79], "600 K": [0.00094, 0.0094, 0.098, 1.4], "900 K": [0.0013, 0.013, 0.13, 1.5]}}, "fermi_level_below_the_valence_band_top_eV": {"300 K": [-0.14, -0.08, -0.02, 0.08], "600 K": [-0.33, -0.21, -0.09, 0.06], "900 K": [-0.54, -0.36, -0.18, 0.02]}, "conductivity_mass_in_electron_masses": {"300 K": [2.2, 2.2, 2.2, 2.4], "600 K": [2.4, 2.4, 2.4, 2.6], "900 K": [2.7, 2.7, 2.7, 2.8]}, "seebeck_mass_in_electron_masses": {"300 K": [3.6, 3.6, 3.5, 3.3], "600 K": [3.4, 3.4, 3.4, 3.4], "900 K": [3.4, 3.4, 3.4, 3.4]}, "highest_power_factor_over_relaxation_time_1e10_W_per_m_K2_s": {"300 K": 11, "600 K": 29, "900 K": 43}, "doping_at_that_power_factor_per_cm3": {"300 K": 4e+20, "600 K": 1e+21, "900 K": 1e+21}, "seebeck_coefficient_at_that_power_factor_microvolt_per_K": {"300 K": 160, "600 K": 162, "900 K": 206}, "gap_of_these_bands_eV": 2.95}, "ground_state": {"method": "r²SCAN", "program": "dft", "energy_above_hull_meV_per_atom": 0, "magnetic_order": "none"}, "notes_on_the_results": {"notes": ["The bands have a gap of 2.95 eV, against a gap of 2.95 eV without spin–orbit coupling.", "Within 0.3 eV of their top, the valence bands have maxima at the zone-boundary point k = (0.5, 0, 0) (one valley), at the zone-boundary point k = (0.5, 0, −0.5) (one valley, 0.07 eV lower), at a point near k = (0.49, 0, 0.25) (2 valleys, 0.12 eV lower) and at the zone-boundary point k = (0.5, 0, 0) (one valley, 0.19 eV lower). Here k is in the reciprocal axes of the conventional cell. Valleys with a barrier of under 15 meV between them count as one. Where two bands cross, the interpolation can make the crossing look like a valley.", "The sums count the calculated bands' states within 1.2 eV of the band edges, with BoltzTraP2's limit on the Fermi function's argument (fd._FD_XMAX) set to 60. For the second set, our script finds the mean squared velocity at each energy in bins of 0.005 meV, on up to eight randomly shifted k-meshes.", "BoltzTraP2 interpolated the bands from 988 k-points that symmetry leaves distinct, and misses further points near the edges by about 1 meV. The crystal's lattice planes lie up to 11.2 Å apart, so each k-point near a band edge was put on a line of 16 across the zone, at right angles to those planes. As a check, the sums were repeated with lines of half as many, and with a Fourier series that is smoother from one line to the next, each time with other random shifts. That changes the given tables of Seebeck coefficients and conductivities by 4% or less, with a coefficient's size taken as at least 86 μV/K and at most 500. Any that it changes by over 5%, or doesn't give, is null, as is an axis's coefficient wherever its conductivity is. So is any mass or power factor that rests on one, or itself changes by over 10%, or whose best doping isn't settled.", "The values without an axis are for grains of all orientations side by side. In so low a symmetry the axes are the conductivity's principal ones, which are found anew at each doping and temperature. It can conduct under 5% as well along the third as it does at best, so the coefficient there is of little use.", "The highest power factor is sought among the dopings of 10¹⁷ to 10²¹ per cm³ that give the coefficient the carriers' own sign, and leave the Fermi level within 0.5 eV of the gap. At 600 and 900 K it is still rising at one of those limits."]}, "run_times": {"this_property": ["r²SCAN+SOC single point with band energies, 2 runs (22 atoms, 30 k-points): 29 s (bands at 45 k-points) and 82 s (bands at 196 k-points) on 16 vCPUs (AMD EPYC).", "r²SCAN+SOC single point with band energies, 4 runs (22 atoms, 30 k-points): from 3.0 min to 12 min (both of those: bands at 198 k-points) on 16 vCPUs (Intel Xeon), summing to 25 min.", "BoltzTraP2, band interpolation and Boltzmann transport, 3 runs (22 atoms, 23 bands): from 24 s (500 irreducible k-points) to 45 s (988 irreducible k-points) on 4 vCPUs (AMD EPYC), summing to 1.8 min.", "BoltzTraP2, band interpolation and search for valleys (22 atoms, 23 bands, 201 irreducible k-points): 2 s on 4 vCPUs (Intel Xeon).", "Together these used 7.3 vCPU-hours."]}}